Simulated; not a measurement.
{"reaction": "AlCl2(acac) → AlCl2 + acac", "what": "Loss of acac from (acetylacetonato)dichloroaluminium as a radical, in the gas", "ligands": {"acac": "acetylacetonato"}, "about": "Each species is calculated as one uncharged molecule in vacuum, in its lowest form found, whatever its form in a real solid, liquid or vapour. Molecules are chosen to fill series, and some have never been made.", "series": ["Loss of acac from MCl2(acac) as a radical, in the gas", "Loss of X from AlCl2X as a radical, in the gas", "Loss of acac from Al(acac)Z2 as a radical, in the gas"], "method": {"program": "The DFT code, in Gaussian basis sets, with all electrons and scalar relativity (X2C).", "structures": "Shapes, conformers and spins were searched with the learned potential OrbMol-v2. The lowest few of each spin were then relaxed in PBE0-D3(BJ), which also gave the harmonic vibrations. That used x2c-TZVPPall on C and H, and the energies' basis on other atoms.", "energies": "Single points on those structures, each with a search for lower electronic states, in x2c-TZVPPall (quadruple zeta from K on) with added diffuse functions, and with no counterpoise correction. Open shells are unrestricted, and so is a singlet where that lowers it. Each species has the spin that is lowest in ωB97M-V, which is the main method. ωB97M(2) is a double hybrid.", "CCSD(T)": "On restricted Hartree–Fock orbitals, in x2c-TZVPPall, plus MP2's change on going to x2c-QZVPPall with added diffuse functions. Hf to Hg instead have cc-pwCVTZ-PP and cc-pwCVQZ-PP, with core potentials. The valence is correlated, with any shells just under it, and the rest is frozen. It isn't extrapolated to a complete basis.", "thermal_terms": "An ideal gas at 1 bar, of rigid rotors with PBE0-D3(BJ)'s unscaled harmonic vibrations. The entropy of modes under about 100 cm⁻¹ is damped by Grimme's formula. Only one conformer counts, so entropies and free energies of floppy molecules are rough. All the methods share these terms, and the spin–orbit shift.", "charges_and_bond_orders": "Intrinsic charges and spin populations come from the DFT code's own form of intrinsic atomic orbitals, and bond orders are Wiberg–Mayer indices in similar orbitals.", "spin_orbit_coupling": "Only degenerate radicals' first-order lowering is counted, from their PBE0 orbitals, or for a free atom from the DFT code's built-in PBE atom."}, "check_against_measurements": "This reaction counts as unchecked, as the check had too few cases like it. On 36 measured main-group bond enthalpies (nearly all to H, halogens or alkyls, and none of them to Ga or In), ωB97M-V is off by a mean of 10 kJ/mol (3.1%), and passes the marks that were set beforehand.", "check_of_the_search": "Of 139 random reactions that were searched again, with 2.5 times the effort and other random starts, 0 of 263 species and 2 of 32 saddles came out over 4 kJ/mol lower. The largest fall in a barrier was 41 kJ/mol (13%). The reaction enthalpies moved by a mean of 0.1 kJ/mol (0.04%). That leaves out 1 whose repeat hadn't ended.", "products_less_reactants": {"enthalpy_at_298_K_kJ_per_mol": {"ωB97M-V": 590.9, "PBE0-D3(BJ)": 569.2, "r²SCAN-D4": 572.5, "ωB97M(2)": 586.0, "CCSD(T)": 586.2}, "agreement": "The 5 values agree on its sign. They span 22 kJ/mol, or 4% of ωB97M-V's.", "its_parts_kJ_per_mol": {"ωB97M-V electronic energy": 603.8, "spin–orbit shift": 0.0, "PBE0-D3(BJ) zero-point energy": -15.9, "heating to 298 K": 2.9}, "PBE0-D3(BJ)_entropy_at_298_K_J_per_mol_K": 216, "ωB97M-V_Gibbs_energy_at_1_bar_kJ_per_mol": {"298 K": 526, "500 K": 482, "700 K": 437}, "D3(BJ)_dispersion's_part_of_PBE0's_value_kJ_per_mol": 12.3}, "the_broken_bond_in_PBE0-D3(BJ)": {"ligand": "acac", "binds": "by 2 of its 2 possible donor atoms", "distances_Å": {"Al–O": [1.798, 1.798]}, "sum_of_those_bonds'_orders": 0.98, "ligand's_intrinsic_charge_e": -0.35, "ligand's_Bader_charge_e": -0.84, "electronic_energy_to_part_the_unrelaxed_fragments_kJ_per_mol": 645, "their_relaxation_afterwards_kJ_per_mol": {"the rest": 0, "the ligand": -64}}, "ceilings_on_the_rate": {"method": "A rough ceiling, as no path was searched: the equilibrium constant, times the rate at which the two products would rejoin if every collision of hard spheres 5 Å across did so, and at most kT/h. A barrier to rejoining, a change of spin or the need to line up makes the real rate lower, perhaps by powers of ten. It's the forward rate alone, in the high-pressure limit, so a small molecule at a reactor's pressure can be far slower, and a surface far faster. The rates aren't checked against measurements, and an error of 10 kJ/mol changes one 8-fold at 300 °C. The methods share their entropies, whose error can be tenfold too, and isn't in the spread.", "200 °C": {"log10_of_the_rate_per_s": {"ωB97M-V": -44.1, "PBE0-D3(BJ)": -41.7, "r²SCAN-D4": -42.1, "ωB97M(2)": -43.5, "CCSD(T)": -43.6}, "spread_across_methods_in_powers_of_ten": 2.4, "in_ωB97M-V": {"set_by": "the products' parting", "ΔH_kJ_per_mol": 590, "log10_of_the_prefactor_of_exp(−ΔH/RT)_per_s": 21.0}}, "300 °C": {"log10_of_the_rate_per_s": {"ωB97M-V": -32.7, "PBE0-D3(BJ)": -30.7, "r²SCAN-D4": -31.0, "ωB97M(2)": -32.3, "CCSD(T)": -32.3}, "spread_across_methods_in_powers_of_ten": 2.0, "in_ωB97M-V": {"set_by": "the products' parting", "ΔH_kJ_per_mol": 589, "log10_of_the_prefactor_of_exp(−ΔH/RT)_per_s": 21.0}}, "400 °C": {"log10_of_the_rate_per_s": {"ωB97M-V": -24.7, "PBE0-D3(BJ)": -23.1, "r²SCAN-D4": -23.3, "ωB97M(2)": -24.4, "CCSD(T)": -24.4}, "spread_across_methods_in_powers_of_ten": 1.7, "in_ωB97M-V": {"set_by": "the products' parting", "ΔH_kJ_per_mol": 588, "log10_of_the_prefactor_of_exp(−ΔH/RT)_per_s": 20.9}}}, "species": [{"species": "AlCl2(acac)", "name": "(acetylacetonato)dichloroaluminium", "formula": "C5H7AlCl2O2", "spin": "singlet", "starts_relaxed": {"by the learned potential": 24, "by DFT, until clearly higher": 1}, "in_PBE0-D3(BJ)": {"bonds_to_the_centre": [{"ligand": "Cl", "count": 2, "distances_Å": {"Al–Cl": 2.1}, "bond_order": 0.88, "relaxed_force_constant_N_per_m": 244, "ligand's_intrinsic_charge_e": -0.41}, {"ligand": "acac", "count": 1, "binds": "by 2 of its 2 possible donor atoms", "distances_Å": {"Al–O": [1.798, 1.798]}, "sum_of_those_bonds'_orders": 0.98, "ligand's_intrinsic_charge_e": -0.35}], "angles_degrees": {"Cl–Al–Cl": [117], "Cl–Al–O": [110], "O–Al–O": [97]}, "centre's_charge_e": {"intrinsic": 1.17, "Bader": 2.5}, "dipole_moment_D": 7.28, "highest_filled_level_eV": -7.92, "orbital_gap_eV": 5.43, "zero_point_energy_kJ_per_mol": 308.6, "entropy_at_298_K_J_per_mol_K": 447, "strongest_harmonic_infrared_bands_[cm⁻¹,km/mol]": [[578, 129], [584, 194], [1436, 241], [1593, 566], [1641, 562]], "atoms_Å": "Al 0.000 0.000 0.000; Cl 0.154 1.628 -1.318; Cl 1.124 -1.716 -0.449; C 0.013 1.054 3.946; C -0.516 0.557 2.648; O 0.325 0.534 1.686; C -1.845 0.153 2.524; C -2.389 -0.325 1.333; C -3.813 -0.750 1.259; O -1.728 -0.436 0.244; H 0.868 0.441 4.238; H -0.736 1.039 4.734; H 0.384 2.072 3.810; H -2.482 0.210 3.393; H -4.309 -0.193 0.463; H -3.851 -1.806 0.980; H -4.339 -0.602 2.199"}}, {"species": "AlCl2", "name": "aluminium dichloride", "formula": "AlCl2", "spin": "doublet", "⟨S²⟩_in_ωB97M-V": 0.751, "starts_relaxed": {"by the learned potential": 8, "by DFT, until clearly higher": 3}, "in_PBE0-D3(BJ)": {"bonds_to_the_centre": [{"ligand": "Cl", "count": 2, "distances_Å": {"Al–Cl": 2.101}, "bond_order": 1.0, "relaxed_force_constant_N_per_m": 241, "ligand's_intrinsic_charge_e": -0.36}], "angles_degrees": {"Cl–Al–Cl": [119]}, "centre's_charge_e": {"intrinsic": 0.72, "Bader": 1.63}, "centre's_intrinsic_spin_population": 0.83, "dipole_moment_D": 1.49, "highest_filled_level_eV": -6.72, "orbital_gap_eV": 3.38, "zero_point_energy_kJ_per_mol": 7.0, "entropy_at_298_K_J_per_mol_K": 290, "strongest_harmonic_infrared_bands_[cm⁻¹,km/mol]": [[144, 7], [456, 46], [571, 169]], "atoms_Å": "Al 0.000 0.000 0.000; Cl 0.997 0.455 -1.792; Cl 0.917 -1.303 1.369"}}, {"species": "acac", "name": "the neutral radical of the acetylacetonato ligand", "formula": "C5H7O2", "smiles": "CC(=O)C=C(C)[O]", "spin": "doublet", "⟨S²⟩_in_ωB97M-V": 0.77}], "run_times": ["search over shapes, conformers and spins, with the learned potential OrbMol-v2, 3 runs (3 to 17 atoms): 9 to 82 s each on 4 vCPUs (AMD EPYC).", "PBE0-D3(BJ) relaxations and vibrations, in the DFT code (17 atoms): 172 s on 8 vCPUs (AMD EPYC).", "single points in four functionals, with PBE0's charges and bond orders, in the DFT code (17 atoms): 135 s on 8 vCPUs (AMD EPYC).", "PBE0-D3(BJ) relaxations and vibrations, in the DFT code, 2 runs (3 to 14 atoms): 31 to 62 s each on 4 vCPUs (AMD EPYC).", "single points in four functionals, with PBE0's charges and bond orders, in the DFT code, 2 runs (3 to 14 atoms): 10 to 60 s each on 4 vCPUs (AMD EPYC).", "CCSD(T) in a triple-zeta basis, and MP2 in a quadruple-zeta one, in the DFT code, 2 runs (14 to 17 atoms): 330 to 694 s each on 16 vCPUs (AMD EPYC).", "CCSD(T) in a triple-zeta basis, and MP2 in a quadruple-zeta one, in the DFT code (3 atoms): 8 s on 4 vCPUs (AMD EPYC).", "PBE0-D3(BJ) single points of the two unrelaxed fragments, in the DFT code (14 atoms): 15 s on 4 vCPUs (AMD EPYC)."]}